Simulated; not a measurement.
{"formula": "GaF3", "space_group": "R-3c", "property": "large polarons", "method": {"name": "r²SCAN, by Fröhlich's model and Feynman's solution of it, from the band masses, the Born charges and the vibrations at Γ", "program": "dft", "known_error": "In our tests on six simple semiconductors and halides, the electrons' coupling lay within 20% of the value that follows from measurements in five (listed by Devreese, arXiv:cond-mat/0004497) and was half of it in CuCl (whose measured phonon we took from memory), and holes, edges of d or f bands and compounds of Pb, Bi or Po weren't tested."}, "notes": ["Masses are in electron masses, at the polar phonons' energy from each band edge, and α is the Fröhlich coupling. The model leaves out short-range forces, which can trap a carrier whatever its α.", "Here k is in the reciprocal vectors of the cell that is given.", "The remaining notes are on the crystal's structure and ground state.", "The gap of a halide in r²SCAN is typically 25 to 35% too narrow, by our tests."], "caution": "Some of these results are doubtful; see the notes after them.", "values": {"electron_frohlich_coupling": 3.18, "electron_polaron_binding_meV": 191, "electron_polaron_mass_m_e": 1.0, "hole_frohlich_coupling": null, "hole_polaron_binding_meV": null, "hole_polaron_mass_m_e": null, "mean_longitudinal_polar_phonon_meV": 58}, "structure": {"cell": {"a": 4.936, "c": 13.1}, "sites": [["Ga", "6b", 0, 0, 0], ["F", "18e", 0.3805, 0, 0.25]], "relaxed_in": "r²SCAN", "starting_structure": "a measured one from the Crystallography Open Database"}, "ground_state": {"method": "r²SCAN", "program": "dft", "energy_above_hull_meV_per_atom": 0, "magnetic_order": "none"}, "notes_on_the_results": {"notes": ["ε∞ is 2.23 and ε₀ is 6.08, and 1/ε∞ − 1/ε₀, as a mean over directions, is 0.284. The longitudinal polar modes that screen most lie between 33 and 82 meV.", "Electrons, at Γ: the conductivity mass is 0.51, and α uses ⟨√m⟩² = 0.51. Summed over the polar modes, α is 3.18, and with a mean phonon of 58 meV the length √(ħ/2mω) is 11.4 Å. The polaron is bound by 191 meV, and its mass is 1.0.", "Holes, at a point near k = (0.11, 0.11, 0): the conductivity mass is 8.5, and α uses ⟨√m⟩² = 10. Summed over the polar modes, α is 14.13, and with a mean phonon of 58 meV the length √(ħ/2mω) is 2.6 Å. The polaron is bound by 1380 meV, and its mass is 9800. With the band's anisotropy, the coupling is taken to add to the polaron's mass as α = 16.29 would in a round band. By direction and band, the masses run from about 4.3 to 21 or more, so one mass stands for them only roughly. The polaron's binding and mass are unsure, since so strongly coupled a carrier may well trap itself and hop, which a large polaron's model doesn't describe. None of these numbers for the holes counts as a value, since in r²SCAN another valley at a point near k = (0, 0.5, 1), or a flat stretch of the band, lies within 0.05 eV of their edge, and the model leaves that out."]}, "run_times": {"this_property": ["r²SCAN DFPT Γ-point phonons, permittivity and Born charges with their ground state (8 atoms, 100 k-points, 100-point k-mesh for the density and further k-points of its own for the field's response): 25 s on 4 vCPUs (AMD EPYC).", "r²SCAN single point with band energies, 6 runs (8 atoms, 100 k-points): from 4 s (bands at 1 k-point) to 11 s (bands at 197 k-points) on 4 vCPUs (AMD EPYC), summing to 35 s.", "Together these used 4.0 vCPU-minutes."]}}